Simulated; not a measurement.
{"material": "amorphous Si₇₇B₁₈C₅ at 2.479 g/cm³", "nominal_atomic_percent": {"B": 18.0, "C": 5.0, "Si": 77.0}, "how_its_cells_were_made": "Learned potentials (NEPs) cooled 6 melts of about 100 atoms (starting temperature 2500 to 2700 K) at 5.6 to 23 K/ps, at the stated density. Of several coolings of each, the amorphous one of lowest energy was annealed by the learned potential PET-MAD. The amorphous ones were 6 from NEP89. VASP, in r²SCAN+rVV10 without spin, then relaxed each glass's atoms at 0 K. Springs hindered gas molecules from forming while it was hot. The density is an input. So fast a quench leaves far more dangling bonds than a real film has, and the composition may really crystallise or unmix.", "cell": "Number 1 of 6. One cell's values scatter about the glass's.", "atoms_in_the_cell": {"B": 18, "C": 5, "Si": 77}, "structure": {"method": "A learned potential's quench, last relaxed in r²SCAN+rVV10 by our DFT code.", "cubic_cell_side_angstrom": 11.742, "positions_angstrom": {"B": [[7.29, 1.53, 10.64], [9.92, 2.81, 3.32], [4.53, 1.77, 11.29], [7.63, 7.09, 1.58], [6.84, 3.3, 10.66], [5.82, 2.11, 9.96], [1.62, 1.35, 10.21], [2.96, 1.16, 11.2], [9.69, 2.77, 6.1], [8.09, 5.43, 1.17], [7.55, 2.14, 0.54], [7.03, 10.33, 11.72], [1.4, 7.58, 7.5], [6.72, 10.96, 1.5], [5.13, 3.34, 10.94], [10.85, 4.32, 10.51], [10.89, 4.83, 7.09], [7.56, 4.6, 8.45]], "C": [[11.07, 3.28, 6.73], [9.28, 2.22, 4.7], [7.91, 4.22, 9.95], [10.57, 2.79, 9.88], [1.5, 2.15, 8.88]], "Si": [[10.0, 10.47, 3.73], [6.2, 1.1, 6.18], [5.58, 8.99, 11.2], [11.2, 0.08, 1.2], [10.17, 8.56, 8.99], [10.12, 9.81, 1.46], [9.09, 4.64, 2.75], [2.62, 4.35, 6.52], [7.86, 5.56, 4.97], [4.81, 9.77, 7.49], [9.07, 5.2, 11.06], [9.67, 7.74, 6.88], [5.72, 7.73, 1.45], [3.9, 7.04, 4.97], [0.49, 7.52, 9.26], [8.76, 2.61, 9.53], [0.8, 11.08, 6.15], [0.47, 10.06, 4.11], [2.89, 1.11, 8.1], [0.11, 5.27, 9.01], [6.78, 9.28, 4.73], [0.89, 4.59, 0.01], [5.09, 2.01, 8.08], [4.25, 0.99, 4.71], [10.72, 0.16, 7.38], [7.81, 11.37, 10.17], [8.28, 8.74, 0.52], [0.19, 3.08, 3.47], [3.63, 9.33, 5.48], [1.97, 9.4, 7.13], [6.68, 3.95, 0.9], [1.85, 1.74, 2.54], [9.06, 8.73, 4.88], [7.43, 2.02, 4.3], [2.8, 5.93, 11.38], [0.22, 11.48, 10.67], [0.56, 7.71, 4.0], [0.12, 8.22, 1.36], [5.74, 9.75, 2.69], [2.99, 6.58, 7.05], [1.81, 11.17, 2.55], [8.05, 2.78, 7.33], [6.17, 7.18, 5.47], [2.42, 6.52, 3.25], [9.48, 2.0, 1.43], [6.18, 4.02, 4.44], [4.18, 2.12, 2.7], [7.76, 0.65, 2.33], [2.11, 3.94, 8.76], [8.71, 7.42, 10.35], [10.82, 6.55, 2.56], [3.34, 9.56, 10.84], [11.46, 2.21, 8.27], [7.04, 10.16, 8.31], [9.43, 0.37, 5.35], [5.24, 7.37, 7.64], [2.26, 11.2, 0.24], [2.22, 1.16, 5.88], [5.61, 5.08, 8.16], [3.98, 6.22, 1.61], [11.73, 6.65, 6.36], [4.84, 3.76, 6.4], [11.2, 1.91, 11.39], [6.69, 8.06, 9.35], [1.69, 7.94, 11.2], [5.7, 1.12, 1.03], [3.06, 10.59, 8.77], [7.49, 10.93, 6.17], [3.86, 10.69, 3.66], [8.93, 5.46, 7.11], [4.97, 4.27, 2.46], [10.06, 10.83, 9.37], [1.64, 2.46, 0.33], [8.6, 7.12, 3.28], [0.78, 4.98, 2.36], [0.88, 3.12, 5.65], [4.06, 4.64, 9.89]]}}, "density": {"method": "It's an input.", "g_per_cm3": 2.48}, "pressure": {"method": "The static pressure at that density, in r²SCAN+rVV10 by our DFT code.", "known_error": "It was within 1.5 GPa of VASP's in 19 films. It depends on the quench, and isn't a prediction of a deposited film's stress.", "gpa": 2.0}, "thermal_conductivity": {"method": "Calculated by the harmonic theory of Allen and Feldman, in r²SCAN+rVV10 without spin, by our plane-wave PAW DFT code. That relaxed the cell's atoms again at its volume, to 0.003 eV/Å, and found its force constants by perturbation theory, at 500 eV and the k-point (¼, ¼, ¼). They were interpolated to 4×4×4 wavevectors. The long-ranged forces of the Born charges are left out in this cell, where the filled and empty levels at that k-point, which may be a defect's, lie within 0.5 eV, and the levels there are smeared by 0.05 eV. A mode's diffusivity sums its couplings to the others by the heat flux, and we gave that sum's delta function a Gaussian's standard deviation of 1.2 meV, which is four spacings of the lower half of the modes. The modes have Bose–Einstein statistics, and the structure is frozen at every temperature. Anharmonicity, the long free paths of sound waves, any electrons' heat and a film's interfaces are left out.", "known_error": "It failed its check, and can read far too low. For 17 films of silicon nitride, silicon and carbon at room temperature, it gave a median 0.7 of the measured value, and 0.4 to 1.0 for eight in ten. It told them apart no better than one constant does. Hydrogenated silicon came out at a third of the measured value, and a bulk diamond-like carbon at under a tenth. Three carbon films read 0.8 to 1.5 at room temperature, and 0.4 to 0.9 at 100 K.", "cautions": ["Some of these results are doubtful; see the notes after them."], "at_300_k_w_per_m_k": 0.728, "along_x_y_and_z_at_300_k_w_per_m_k": [0.779, 0.66, 0.745], "by_temperature_w_per_m_k": {"100 K": 0.423, "150 K": 0.563, "200 K": 0.646, "250 K": 0.696, "300 K": 0.728, "400 K": 0.763, "500 K": 0.781, "600 K": 0.791}, "notes_on_the_results": {"cautions": ["In this cell, halving or doubling the Gaussian changes the value at 100 K by 15%."]}}, "run_times": ["r²SCAN+rVV10 relaxation, perturbation theory and Allen–Feldman sums in our DFT code (100 atoms): 711 s on 16 vCPUs (AMD EPYC)."]}